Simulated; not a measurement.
{"formula": "InN", "space_group": "P6_3mc", "property": "a dopant's or impurity's charge states, levels and formation energy", "of": {"defect": "interstitial Ag"}, "series": ["Guests between the atoms in InN (P6_3mc)", "Ag between the atoms in different crystals"], "results": {"r²SCAN": {"method": {"name": "r²SCAN supercell at one k-point, searched from several starting structures in PBEsol, corrected for its size, and set against HSE06's band edges, with the energies of the states that are stable or nearly so from a larger supercell of 140 atoms at four k-points", "program": "VASP 6.6.1 for the supercells and the alignment of the band edges, and our DFT code for the host's permittivities, gap in HSE06 and competing phases, with our own scripts for the search, the relaxations and the size correction", "known_error": "As it's run here, against 10 measured levels of interstitials (all in Si or Ge), this method was 0.08 eV off on average, or 7% of the gap (18% at worst), where guessing mid-gap is 27% off. Any that it didn't find in the gap (2) count as at its edge. That passed our mark. As it's run here, against 33 measured levels of 4d and 5d metals on a site (21 in Si or Ge), this method was 0.18 eV off on average, or 14% of the gap (35% at worst), and mostly too high, where guessing mid-gap is 26% off. Any that it didn't find in the gap (5) count as at its edge. That passed our mark. For impurities of all sorts it missed our pass mark in Ge, since it lacked over a fifth of the levels and it often mistook the change from one guest to another: 29 levels were 24% of the gap off on average, and mostly too high. The tests of the method as it's run here weren't blind: the calculation, and our rules for which values count, were refined after results on those cases had been seen, though nothing was fitted to them. Formation energies were checked only for 8 interstitial 3d metals in Si, and were 0.43 eV (16%) from measured ones on average, and mostly too low.", "formation_energies": "They are VASP's, all lowered by 0.10 eV, which is our DFT code's difference from it on single points at a charge of +1, each with its own elements. That is because VASP's PAW files here are lighter."}, "values": {"host_band_gap_in_HSE06_eV": 0.68, "stable_charges": [1, 0], "transition_levels": [{"charges": "+1/0", "rests_on": "a hydrogen-like model with r²SCAN's band mass", "above_valence_band_eV": 0.67, "below_conduction_band_eV": 0.01, "kind": "shallow donor"}], "formation_energy_with_fermi_level_at_valence_band_top_eV": {"+1": 2.58, "0": 3.25}, "formation_energy_with_fermi_level_in_mid_gap_eV": 2.92, "growth_for_these_energies": {"chemical_potentials_from_elements_at_0_K_eV": {"Ag": -0.19}, "in_equilibrium_with": ["elemental In", "solid AgIn₂ (structure by analogy)"]}}, "bader_charges": {"method": "Bader's partition of r²SCAN's density in our DFT code, on VASP's structures and spins, in units of e. They are usually much smaller than formal charges.", "by_the_cell's_charge": {"+1": {"guest": 0.31, "nearest_neighbours": [{"element": "In", "count": 6, "mean_charge": 1.53, "in_the_perfect_crystal": 1.55}, {"element": "N", "count": 3, "mean_charge": -1.5, "in_the_perfect_crystal": -1.56}]}}}, "second_code": {"method": "Our DFT code repeated the stable states in r²SCAN as single points on VASP's structures and spins, with its own PAW files and its own energies of the elements. It then searched each for a lower electronic state, with the spin free and the atoms held. The structures, the band edges, any change in a larger supercell and any hydrogen-like estimate are taken from the first calculation, so those aren't checked.", "formation_energy_from_the_elements_in_mid_gap": {"VASP_eV": 2.82, "dft_eV": 2.73, "difference_as_percent": -3.4}, "search_by_charge": {"+1": "It found no state more than 0.05 eV lower."}}}, "HSE06": {"method": {"name": "HSE06 supercell at one k-point, with the atoms relaxed from where r²SCAN left them after a search in PBEsol, and corrected for its size, with r²SCAN's changes of energy in a larger supercell of 140 atoms at four k-points", "program": "Our DFT code, after the semilocal runs in VASP 6.6.1, with our own scripts for the search, the relaxations and the size correction", "known_error": "As it's run here, against 9 measured levels of interstitials (all in Si or Ge), this method was 0.13 eV off on average, or 12% of the gap (28% at worst), where guessing mid-gap is 26% off. Any that it didn't find in the gap (2) count as at its edge. That missed our pass mark, since it lacked over a fifth of the levels. It gave no value for 1 more. As it's run here, against 33 measured levels of 4d and 5d metals on a site (21 in Si or Ge), this method was 0.12 eV off on average, or 10% of the gap (32% at worst), and mostly too high, where guessing mid-gap is 26% off. Any that it didn't find in the gap (6) count as at its edge. That passed our mark. For impurities of all sorts it missed our pass mark in Ge, since it lacked over a fifth of the levels and it often mistook the change from one guest to another: 30 levels were 24% of the gap off on average, and mostly too high. The tests of the method as it's run here weren't blind: the calculation, and our rules for which values count, were refined after results on those cases had been seen, though nothing was fitted to them."}, "values": {"host_band_gap_eV": 0.68, "stable_charges": [1, 0], "transition_levels": [{"charges": "+1/0", "rests_on": "a hydrogen-like model with r²SCAN's band mass", "above_valence_band_eV": 0.68, "below_conduction_band_eV": 0.0, "kind": "shallow donor"}]}}, "DD-RSH-CAM": {"method": {"name": "DD-RSH-CAM supercell at one k-point, with the atoms relaxed from where r²SCAN left them after a search in PBEsol, and corrected for its size, with r²SCAN's changes of energy in a larger supercell of 140 atoms at four k-points", "program": "Our DFT code, after the semilocal runs in VASP 6.6.1, with our own scripts for the search, the relaxations and the size correction", "known_error": "As it's run here, against 9 measured levels of interstitials (all in Si or Ge), this method was 0.23 eV off on average, or 20% of the gap (54% at worst), and mostly too high, where guessing mid-gap is 26% off. Any that it didn't find in the gap (2) count as at its edge. That missed our pass mark, since it lacked over a fifth of the levels. It gave no value for 1 more. As it's run here, against 31 measured levels of 4d and 5d metals on a site (21 in Si or Ge), this method was 0.17 eV off on average, or 13% of the gap (32% at worst), and mostly too high, where guessing mid-gap is 25% off. Any that it didn't find in the gap (6) count as at its edge. That passed our mark. It gave no value for 2 more. For impurities of all sorts it missed our pass mark in Ge, since it lacked over a fifth of the levels and it often mistook the change from one guest to another: 30 levels were 23% of the gap off on average, and mostly too high. The tests of the method as it's run here weren't blind: the calculation, and our rules for which values count, were refined after results on those cases had been seen, though nothing was fitted to them."}, "values": {"host_band_gap_eV": 0.68, "stable_charges": [1, 0], "transition_levels": [{"charges": "+1/0", "rests_on": "a hydrogen-like model with r²SCAN's band mass", "above_valence_band_eV": 0.68, "below_conduction_band_eV": 0.0, "kind": "shallow donor"}]}}}, "agreement": "The functionals r²SCAN, HSE06 and DD-RSH-CAM agree that this defect can turn positive (a donor level), and that it is stable at a charge of +1 and 0. A level counts here however deep it is, and needn't dope the crystal. The one level that can be compared is (+1/0): r²SCAN, HSE06 and DD-RSH-CAM make it shallow by the same hydrogen-like model, and differ by 1% of the gap. These results aren't independent: the hybrids start from r²SCAN's structures and spins, or from each other's, and try no other charge, and r²SCAN takes HSE06's band edges.", "formation_energy_from_the_elements_in_mid_gap": {"about": "The guest comes from its element at 0 K, and any atom that it replaces returns to its own, so no compound limits their chemical potentials. The Fermi level is in the middle of HSE06's gap, and each method has its own lowest charge there. The elements have r²SCAN's structures and magnetic orders in each method, but for weak moments and moves worth under 0.05 eV, and any change that r²SCAN found in a larger supercell is added in each. Unless it's noted otherwise, the r²SCAN and rev-vdW-DF2 values are VASP's, shifted by our DFT code's difference from it on single points in r²SCAN. The HSE06 value comes from the same code and supercells as its levels, with no dispersion forces. The rev-vdW-DF2 value comes from single points in VASP on r²SCAN's structures and spins, at each charge within 0.5 eV of the lowest in r²SCAN. HSE06's and rev-vdW-DF2's formation energies haven't been checked against measurements.", "r²SCAN": {"program": "VASP, shifted towards our DFT code", "charge": 1, "energy_eV": 2.73}, "HSE06": {"program": "our DFT code", "charge": 1, "energy_eV": 2.86, "by_charge_with_fermi_level_at_valence_band_top_eV": {"+1": 2.52}}, "rev-vdW-DF2": {"program": "VASP, shifted towards our DFT code", "charge": 1, "energy_eV": 2.72}, "agreement": {"on_the_sign": "they agree", "spread_eV": 0.14, "spread_as_percent_of_the_mean_size": 5}}, "explaining_quantities": {"about": "These are for the first supercell, and the charges that came out stable, except those whose energy is only an estimate. Each functional relaxes from the last one's structure, and stops once it's predicted to gain under 8 meV more (16 in r²SCAN, after its first step), so distances may be a few hundredths of an Å off its own minimum, or still the last one's. One k-point can split bonds that should be equal, by as much as 6% for a soft centre in a narrow gap, and so a splitting of that size doesn't show a real distortion. A guest's move off its site may be false too. Orbitals are Kohn–Sham ones at the supercell's one k-point, which misses the band edges, and count from that functional's own valence-band top with no correction for the cell's charge, so they aren't transition levels. The nearest atoms needn't all be bonded.", "host_band_edges_on_r²SCAN's_structure_with_the_mean_potentials_aligned": {"r²SCAN": {"valence_band_top_eV": 0.0, "conduction_band_bottom_eV": 0.08}, "HSE06": {"valence_band_top_eV": -0.49, "conduction_band_bottom_eV": 0.19}}, "host_static_permittivity_in_HSE06_principal_values": [12.0, 12.0, 13.5], "r²SCAN": {"moments_and_shares": "within VASP's atomic spheres", "by_charge": {"+1": {"nearest_atoms_Å": {"N": [2.29, 2.29, 2.3, 2.85, 2.86], "In": [2.6, 2.6, 2.6, 2.72, 2.73, 2.73]}, "largest_move_of_a_host_atom_Å": 0.18, "the_cell's_moment_μB": 0, "highest_filled_orbital": {"eV": -0.11, "percent_on_the_guest": 6}, "lowest_empty_orbital": {"eV": 1.29, "percent_on_the_guest": 2}}}}, "HSE06": {"moments_and_shares": "Hirshfeld's and Voronoi's, in our DFT code", "by_charge": {"+1": {"nearest_atoms_Å": {"N": [2.28, 2.28, 2.29], "In": [2.59, 2.6, 2.6, 2.72, 2.73, 2.73]}, "largest_move_of_a_host_atom_Å": 0.19, "the_cell's_moment_μB": 0, "highest_filled_orbital": {"eV": -0.18, "percent_on_the_guest": 3}, "lowest_empty_orbital": {"eV": 1.89, "percent_on_the_guest": 1}}}}, "DD-RSH-CAM": {"moments_and_shares": "Hirshfeld's and Voronoi's, in our DFT code", "by_charge": {"+1": {"nearest_atoms_Å": {"N": [2.28, 2.29, 2.29, 2.84, 2.85], "In": [2.59, 2.59, 2.59, 2.73, 2.73, 2.74]}, "largest_move_of_a_host_atom_Å": 0.19, "the_cell's_moment_μB": 0, "highest_filled_orbital": {"eV": -0.21, "percent_on_the_guest": 2}, "lowest_empty_orbital": {"eV": 2.07, "percent_on_the_guest": 1}}}}}, "structure": {"host": {"relaxed_in": "r²SCAN", "relaxed_by": "our DFT code", "cell": {"a": 3.547, "c": 5.722}, "sites": [["In", "2b", "1/3", "2/3", 0], ["N", "2b", "1/3", "2/3", 0.3794]], "starting_structure": "a measured one from the Crystallography Open Database"}, "defect_in_r²SCAN": {"supercell_vectors_Å": [[10.642, 0.0, 0.0], [5.321, 9.217, 0.0], [0.0, 0.0, 11.444]], "the_16_nearest_atoms_from_the_guest_by_charge_Å": {"+1": [["N", 0.0, 2.1, 0.9], ["N", 1.82, -1.06, 0.91], ["N", -1.82, -1.06, 0.91], ["In", -1.89, -1.09, -1.41], ["In", 1.9, -1.09, -1.41], ["In", 0.01, 2.19, -1.41], ["In", 1.86, 1.07, 1.67], ["In", -1.87, 1.07, 1.67], ["In", 0.0, -2.16, 1.67], ["N", -1.77, 1.03, -1.99], ["N", 0.01, -2.05, -1.99], ["N", 1.78, 1.03, -1.99], ["N", 3.57, 2.06, 0.87], ["N", -3.57, 2.06, 0.87], ["N", 0.0, -4.13, 0.87], ["In", -3.54, 2.05, -1.29]]}}}, "notes": {"on all the methods": ["Charges from +3 to −1 were calculated, in a supercell of 72 atoms whose images lie 10.6 Å apart. There, at one mean-value k-point, away from Γ, VASP relaxed 37 defect structures with PBEsol, and then, with r²SCAN, the best at each charge that the defect held. A relaxation stops, often at its first step in the second functional, once it is predicted to gain under 4 meV more in the first or 8 meV in the second (16 after its first step), and that gain is counted. One that runs out of steps may have up to 50 meV left. The size correction (after Kumagai and Oba) uses a static permittivity of 12.0 to 13.5 by axis, from our DFT code's perturbation theory with HSE06. That permittivity may not be converged. Of the structures in PBEsol, 24 began from random places, at a charge of +1. An earlier best structure at each such charge was also relaxed further in PBEsol, towards a tolerance of 0.2 meV. Where PBEsol left other forms near the best there, the lowest few were relaxed in r²SCAN too. That stage found no clearly lower state that is counted.", "Only its likeliest places and some random ones were calculated, so a lower one may have been missed.", "A guest that takes a host atom's site, and leaves that atom between the others, can count as this defect too, but the search often misses such forms. The values aren't compared with those of the two as separate defects, which may cost less.", "With so narrow a gap in r²SCAN the bands are far from parabolic, so the band mass is rough, and so is a shallow level's depth.", "Only the nearest neighbours are listed, so longer bonds may be left out.", "Every value leaves out spin–orbit coupling.", "The host was relaxed with its symmetry kept. On a coarser k-mesh that both codes took, VASP's gap with the supercell's PAW files differs from our DFT code's in HSE06 by −0.010 eV (−1.4%), and in DD-RSH-CAM by +0.002 eV (+0.3%).", "DD-RSH-CAM's share of exact exchange comes from the electronic permittivity in HSE06, since r²SCAN nearly closes the gap, and wasn't made self-consistent. Fitted to the screening in the random-phase approximation on r²SCAN's bands, its inverse range is 1.35 Å⁻¹.", "The search can still miss a lower structure. In 91 settled defects of a random sample, twelve further random starting structures at each charge that they held lowered the least energy at some Fermi level by over 0.1 eV in 11, in r²SCAN's first supercell. The median of those falls was 0.4 eV (17% of the gap), and the largest 1.9 eV. Counting unstable charges too, 27 of 424 states fell by over 0.1 eV. This record's search had one more round than was tested there, and how often that still misses a structure wasn't measured.", "To scale any error here, 0.1 eV is 15% of this crystal's gap in HSE06. The tests and other runs of ours that the methods' notes cite mostly used earlier builds of the programs."], "on r²SCAN": ["Aligned by the mean electrostatic potential, HSE06's valence-band top lies 0.49 eV below r²SCAN's, and its conduction-band bottom 0.11 eV above r²SCAN's, whose gap is 0.08 eV with the supercell's settings. Unless it is said below, a deep level stays put while those edges move, so its depth changes by that edge's shift.", "With r²SCAN, VASP also relaxed the states that are stable or nearly so in a larger supercell, of 140 atoms whose images lie 13.6 Å apart, and corrected them likewise. That changed their energies by −0.08 eV at +1. In that cell they and the perfect crystal were last relaxed with four k-points in place of one, which by itself changed their energies by up to 0.01 eV. The results include those changes, while the structures are the first cell's. Any other charge takes the change of the nearest one that was repeated. Counting from the valence-band top, the first cell alone gave (+1/0) shallow, under 0.01 eV from the conduction-band bottom by a hydrogen-like model.", "The level (+1/0) is shallow: no deeper state of its electron was found by a search that began in PBEsol, and a hydrogen-like model with a calculated band mass of 0.062 free-electron masses binds it by under 0.01 eV.", "At a charge of +1, it has 3 N at 2.29 Å and 6 In at 2.60 to 2.73 Å.", "By these energies the crystal can't form from N₂ at 1000 K and 1 bar (−1.03 eV for N), so the growth that needs the least of that gas is taken, whether or not it is the best. From its element at 0 K, whatever else that would form, it costs 0.19 eV less.", "Where Ag has a partly filled d or f shell, its levels are less sure, since r²SCAN misplaces such a shell.", "The chemical potentials rest on energies at 0 K in r²SCAN, by our DFT code, of the elements, the host and any competing phases, each relaxed within its symmetry and searched for lower magnetic states in small cells. Those phases were picked from lists of known and predicted crystals by earlier calculations and learned potentials' estimates, so one may have been missed. Unmeasured cells that seem to be only the host with a little of the guest weren't counted."], "on HSE06": ["Our DFT code then relaxed the perfect cell and two of the defect's structures in HSE06, on the same lattice. The perfect cell's atoms hardly moved. The valence-band top and the gap of 0.68 eV are HSE06's by our DFT code for the crystal's own cell, whose atoms were relaxed likewise, but on a k-mesh and with its symmetry kept. That hardly changed the gap.", "At each structure's end our DFT code searched for a lower electronic state, with the net spin free. The atoms were held in that search, so it can miss a state that is lower only once they have moved. For the states that count it found none more than 0.03 eV lower.", "With r²SCAN, VASP also relaxed the states that are stable or nearly so in a larger supercell, of 140 atoms whose images lie 13.6 Å apart, and corrected them likewise. That changed their energies by −0.08 eV at +1. In that cell they and the perfect crystal were last relaxed with four k-points in place of one, which by itself changed their energies by up to 0.01 eV. HSE06 wasn't run in that cell, and its energies at those charges are given the same changes. Any other charge takes the change of the nearest one that was repeated.", "As the Fermi level rises through the gap, the defect's charge goes from +1 to 0. (+1/0) is shallow: no deeper state of its electron was found, and a hydrogen-like model with a calculated band mass of 0.062 free-electron masses binds it by under 0.01 eV. No negative state was found to be stable in the gap.", "Counting from the valence-band top, the study from r²SCAN's energies, in the same gap, has (+1/0) shallow, under 0.01 eV from the conduction-band bottom by a hydrogen-like model.", "At a charge of +1, it has 3 N at 2.28 Å and 6 In at 2.59 to 2.73 Å.", "In HSE06 some of the charge is in a band at a charge of 0, so that state is left out.", "The defect's own relaxation in HSE06 gained 0.00 eV at +1.", "Where Ag has a partly filled d or f shell, its levels are less sure, since its starting structures and spins come from semilocal functionals, and a hybrid too can misplace such a shell.", "These further numbers aren't settled. A state at a charge of 0 isn't counted, since some of the charge is in a band. If it is counted, then by HSE06's own states, at +1 and 0, (+1/0) lies 0.99 eV inside the conduction band. The energy of so spread an electron depends on the cell. At its one k-point, the perfect crystal's lowest empty level lies 1.30 eV above the conduction-band bottom, and the electron gains up to 0.12 eV by exchange with itself.", "A shallow level's depth isn't the hybrid's own, since the model takes the mass and permittivity that the study in r²SCAN used."], "on DD-RSH-CAM": ["Our DFT code then relaxed the perfect cell and two of the defect's structures in DD-RSH-CAM, on the same lattice. The perfect cell's atoms hardly moved. The valence-band top and the gap of 0.68 eV are DD-RSH-CAM's by our DFT code for the crystal's own cell, whose atoms were relaxed likewise, but on a k-mesh and with its symmetry kept. That hardly changed the gap. DD-RSH-CAM's share of exact exchange falls from 100% at short range to 14% at long range, which is the inverse of the crystal's electronic permittivity, and is half way between at 0.4 Å.", "At each structure's end our DFT code searched for a lower electronic state, with the net spin free. The atoms were held in that search, so it can miss a state that is lower only once they have moved. For the states that count it found none more than 0.03 eV lower.", "With r²SCAN, VASP also relaxed the states that are stable or nearly so in a larger supercell, of 140 atoms whose images lie 13.6 Å apart, and corrected them likewise. That changed their energies by −0.08 eV at +1. In that cell they and the perfect crystal were last relaxed with four k-points in place of one, which by itself changed their energies by up to 0.01 eV. DD-RSH-CAM wasn't run in that cell, and its energies at those charges are given the same changes. Any other charge takes the change of the nearest one that was repeated.", "As the Fermi level rises through the gap, the defect's charge goes from +1 to 0. (+1/0) is shallow: no deeper state of its electron was found, and a hydrogen-like model with a calculated band mass of 0.062 free-electron masses binds it by under 0.01 eV. No negative state was found to be stable in the gap.", "Counting from the valence-band top, the study from r²SCAN's energies, in HSE06's gap of 0.7 eV, has (+1/0) shallow, under 0.01 eV from the conduction-band bottom by a hydrogen-like model.", "At a charge of +1, it has 3 N at 2.29 Å and 6 In at 2.59 to 2.74 Å.", "In DD-RSH-CAM some of the charge is in a band at a charge of 0, so that state is left out.", "The defect's own relaxation in DD-RSH-CAM gained 0.01 eV at +1.", "Where Ag has a partly filled d or f shell, its levels are less sure, since its starting structures and spins come from semilocal functionals, and a hybrid too can misplace such a shell.", "These further numbers aren't settled. A state at a charge of 0 isn't counted, since some of the charge is in a band. If it is counted, then by DD-RSH-CAM's own states, at +1 and 0, (+1/0) lies 1.02 eV inside the conduction band. The energy of so spread an electron depends on the cell. At its one k-point, the perfect crystal's lowest empty level lies 1.47 eV above the conduction-band bottom, and the electron gains up to 0.24 eV by exchange with itself.", "A shallow level's depth isn't the hybrid's own, since the model takes the mass and permittivity that the study in r²SCAN used."]}, "run_times": ["HSE06 single point, with a search for lower states, in our DFT code (72 atoms): 283 s on 8 vCPUs (AMD EPYC).", "HSE06 relaxation, with a search for lower states, in our DFT code, 3 runs (72 to 73 atoms): 118 to 1,480 s each on 8 vCPUs (AMD EPYC, Intel Xeon).", "HSE06 band edges of the host in our DFT code (4 atoms): 7 s on 16 vCPUs (AMD EPYC).", "HSE06 relaxation of the host's own cell in our DFT code (4 atoms): 11 s on 8 vCPUs (AMD EPYC).", "DD-RSH-CAM single point, with a search for lower states, in our DFT code (72 atoms): 389 s on 8 vCPUs (AMD EPYC).", "DD-RSH-CAM relaxation, with a search for lower states, in our DFT code, 3 runs (72 to 73 atoms): 257 to 1,885 s each on 8 vCPUs (AMD EPYC, Intel Xeon).", "DD-RSH-CAM band edges of the host in our DFT code, 2 runs (4 atoms): 10 to 19 s each on 16 vCPUs (AMD EPYC, Intel Xeon).", "DD-RSH-CAM relaxation of the host's own cell in our DFT code (4 atoms): 12 s on 8 vCPUs (AMD EPYC).", "HSE06 single point of a reference in our DFT code (1 atoms): 20 s on 8 vCPUs (AMD EPYC).", "r²SCAN single point, with a search for lower states, in our DFT code, 2 runs (72 to 73 atoms): 39 to 62 s each on 8 vCPUs (AMD EPYC).", "r²SCAN single point of a reference in our DFT code (1 atoms): 7 s on 8 vCPUs (AMD EPYC)."]}